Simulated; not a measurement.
{"property": "XPS core-level shifts at a defect", "host": "monoclinic HfO₂", "formula": "HfO2", "space_group": "P2_1/c", "defect": "P on a site of O", "symbol": "P_O(-1)", "charge": -1, "series": ["Core-level shifts of P in monoclinic HfO₂", "Core-level shifts of the host's atoms around a guest on a site of O in monoclinic HfO₂"], "method": "Every value is calculated by DFT, and not measured, in the plane-wave PAW program VASP 6.6.1. The cell has 144 sites, on a lattice from r²SCAN in our DFT code, with one mean-value k-point, a cutoff of 410 eV and the PAW files Hf_sv_GW, O and P_GW. The start is the lowest state of this charge in an earlier search of many sites, shapes and spins, in r²SCAN and HSE06. Its relaxation is in the meta-GGA r²SCAN, as a closed shell. That state's bonds, charges and core levels are used to choose at most three atoms, within 5.5 Å of the defect. On that structure, r²SCAN, the screened hybrid HSE06 and the GGA PBEsol give each one's binding energy as the difference of two total energies (ΔSCF), without and with a whole core hole. Its electron leaves the cell, the valence electrons relax, and the atoms and the other core electrons are held. The hole has no spin, and there is no spin–orbit coupling. Such an energy holds a constant of the PAW file, so only its shift is given, from a reference in the same supercell. Our own code aligns each cell with the perfect one by its far atoms' core levels, and takes out the potential of a charged defect's images, as Kumagai and Oba's point charges (Phys. Rev. B 89, 195205) in the crystal's calculated static permittivity. Bader charges are from critic2, with the smooth valence density summed in the whole density's basins, so they can differ from all-electron ones. The warm-ups start from neutral atoms' density, which in a charged cell draws a harmless warning from VASP's mixer (BRMIX).", "definitions": "A positive shift is to a higher binding energy. It's that between two peaks of one sample, with one Fermi level, in the limit of few defects. A defect that moves the Fermi level also moves all the peaks together, which isn't counted. A charged defect's own potential is counted, with no screening by free carriers or by a nearby defect of the other sign. The initial-state part is from the Kohn–Sham core level in the ground state, and the screening part is the rest, which is negative where the electrons screen the hole better than at the reference. The final state is the one that an SCF with a closed shell reached, and there are no satellites, widths or intensities. Few atoms lie beside a dilute defect, so a shift doesn't show that its peak could be seen. A small v is a vacancy.", "lab_check": "This method missed its lab check, whose mark was a mean miss of 25%. On 36 shifts of a host's atom with one or two known bonds changed, r²SCAN's mean miss was 0.63 eV, or 56% of the measured shifts' mean size (59% in HSE06 and 52% in PBEsol). Of the 34 that were measured at 0.3 eV or more, it gave 33 the right sign and 1 almost no shift, but it gave the smaller shift of Si–H in silicon the wrong sign. All are lines of O, C, Si, Ge or As, so no metal's line was checked, and none was measured at a lone defect in a bulk crystal. They are of the same bond at a surface, at an interface or in a film, where its strain, screening and charge differ. Our shift was too large in 13 of the 14 where our defect was charged (mostly O–H), and too small in 15 of the 22 where it was neutral. On 6 shifts between two forms of a guest, mostly in heavily doped or implanted samples, r²SCAN's mean miss was 2.55 eV (89%), with every sign right. Most of that miss is from two shifts in SiO₂ between forms of opposite charge, which it made about 2.5 times too large.", "known_error": "In our tests in r²SCAN, a cell about twice as large moved 35 shifts at 16 charged defects by a mean 0.02 eV (1.5% of their mean size) and at most 0.08, and 12 shifts at 6 neutral ones by a mean 0.04 eV (6%) and at most 0.15, at a deep defect in silicon. A cutoff of 600 eV with harder PAW files for the light elements moved 20 shifts by a mean 0.01 eV (0.7%). Like atoms' core levels in the perfect cells differ by up to 0.04 eV, and mostly by under 0.01, so a shift of under 0.1 eV means little. Searching 47 defects again, with three times the random moves, found a state that was over 0.1 eV lower at 5 of their 154 stable charges (3%), all in oxides.", "notes": ["A list of an atom's neighbours stops at twelve or fourteen, and may skip mere contacts, so more atoms can lie within its range of lengths.", "In our tests on a few gas molecules, the frozen core of this PAW file for P made P 2p shifts about 8% larger than all-electron ΔSCF's in PySCF.", "In our tests on a few gas molecules, this PAW file for Hf, with its frozen core, made Hf 4f shifts from the HfO₂ molecule's line about 0.3 eV (19%) larger than all-electron ΔSCF's in PySCF."], "lines": [{"line": "P 2p", "atom": "P1", "which": "the defect's own P", "neighbours_in_r²SCAN": "5 Hf at 2.38 to 3.06 Å and 8 O at 2.72 to 3.07 Å", "Bader_charge_in_r²SCAN_e": -1.33, "against": "the line of P_Hf(+1) in the same crystal", "shift_eV": {"r²SCAN": -8.53, "HSE06": -8.6, "PBEsol": -7.79}, "agreement_between_methods": "The three methods agree on the sign. They span 0.81 eV, or 10% of their mean size.", "parts_in_r²SCAN_eV": {"initial_state": -7.26, "screening": -1.27}, "alignment_and_images_included_in_r²SCAN_eV": -0.24, "reference_sites_in_r²SCAN": [{"neighbours": "4 O at 1.54 to 1.60 Å", "Bader_charge_e": 3.69}]}, {"line": "Hf 4f", "atom": "Hf2", "which": "the Hf whose bonds the defect changes most, or one of several such, which is on or near a site of its own, 2.4 Å from the nearest part of the defect", "neighbours_in_r²SCAN": "6 O at 2.05 to 2.35 Å and 1 P at 2.38 Å", "Bader_charge_in_r²SCAN_e": 2.44, "against": "the line of Hf in the perfect crystal", "shift_eV": {"r²SCAN": -0.96, "HSE06": -0.97, "PBEsol": -0.89}, "agreement_between_methods": "The three methods agree on the sign. They span 0.08 eV, or 9% of their mean size.", "parts_in_r²SCAN_eV": {"initial_state": -0.59, "screening": -0.37}, "alignment_and_images_included_in_r²SCAN_eV": -0.11, "reference_sites_in_r²SCAN": [{"neighbours": "7 O at 2.04 to 2.25 Å", "Bader_charge_e": 2.65}]}, {"line": "O 1s", "atom": "O5", "which": "of the O at and around the defect, the one with the largest initial-state shift, which is on or near a site of its own, 2.7 Å from the nearest part of the defect", "neighbours_in_r²SCAN": "3 Hf at 2.07 to 2.16 Å and 1 O at 2.67 Å", "Bader_charge_in_r²SCAN_e": -1.3, "against": "the line of O on the same kind of site in the perfect crystal", "shift_eV": {"r²SCAN": -0.65, "HSE06": -0.65, "PBEsol": -0.6}, "shift_from_the_mean_line_of_all_its_sites_eV": {"r²SCAN": -0.9, "HSE06": -0.91, "PBEsol": -0.84}, "agreement_between_methods": "The three methods agree on the sign. They span 0.05 eV, or 8% of their mean size.", "parts_in_r²SCAN_eV": {"initial_state": -0.44, "screening": -0.21}, "alignment_and_images_included_in_r²SCAN_eV": -0.1, "reference_sites_in_r²SCAN": [{"share": 0.5, "neighbours": "4 Hf at 2.14 to 2.25 Å", "Bader_charge_e": -1.35, "shift_from_the_mean_eV": 0.24}, {"is_this_atom's": true, "share": 0.5, "neighbours": "3 Hf at 2.04 to 2.14 Å", "Bader_charge_e": -1.29, "shift_from_the_mean_eV": -0.24}]}], "structure_in_r²SCAN": {"shape": "One P lies 0.85 Å from a 3-fold site of O, with 5 Hf at 2.38 to 3.06 Å and 7 O at 2.72 to 2.95 Å. The site of O that holds P is of kind 2 of 2, which has 3 Hf at 2.04 to 2.14 Å in the perfect crystal.", "largest_force_eV_per_Å": 0.02, "triplet_above_the_closed_shell_at_this_structure_and_k_point_eV": 2.69, "nearest_and_most_shifted_atoms": {"columns": "atom, x, y and z (Å from the defect's middle), Bader charge (e), and initial-state shift (eV; Hf 4f, O 1s and P 2p) from its own site in the perfect crystal, or for one of the defect's own atoms from its reference", "rows": ["P1 0.000 0.000 0.000 -1.33 -7.26", "Hf2 -1.006 -2.154 0.145 +2.44 -0.59", "Hf3 2.246 0.711 -0.350 +2.45 -0.52", "Hf4 -0.399 0.251 -2.524 +2.51 -0.27", "O5 1.129 2.466 0.221 -1.30 -0.44", "O6 -2.034 -0.976 -1.604 -1.35 -0.30", "O7 -0.314 -1.632 2.246 -1.30 -0.40", "O8 -1.555 1.874 -1.425 -1.35 -0.31", "Hf9 -1.222 0.163 2.579 +2.60 -0.18", "O10 -1.964 1.712 1.260 -1.35 -0.30", "O11 -2.565 -0.916 1.081 -1.35 -0.38", "O12 1.389 1.243 -2.290 -1.30 -0.14", "Hf13 -2.979 0.600 -0.377 +2.64 -0.14", "O14 2.763 -0.830 1.059 -1.35 -0.19", "O15 0.829 -3.054 0.356 -1.30 -0.08", "O16 0.482 1.271 2.896 -1.30 -0.12", "O17 -4.241 2.112 0.333 -1.30 -0.31"]}, "references": {"P_Hf(+1)": "One P lies 0.67 Å from a 7-fold site of Hf, with 4 O at 1.54 to 1.60 Å. Of the host's other atoms, these have drawn apart: Hf–O from 2.24 to 3.00 Å."}, "primitive_cell_Å": ["5.1136 0.0000 -0.0068", "0.0000 5.1816 0.0000", "-0.8647 0.0000 5.2237"], "supercell_matrix": [[-1, 2, -1], [1, 2, 1], [2, -1, -1]], "nearest_image_Å": 12.4}, "run_times": ["r²SCAN relaxation in VASP, with core levels and a triplet's single point, 2 runs (144 atoms): 827 to 1,447 s each on 16 vCPUs (AMD EPYC, Intel Xeon).", "r²SCAN relaxation of the perfect cell in VASP, with core levels and Bader charges (144 atoms): 341 s on 16 vCPUs (AMD EPYC).", "r²SCAN single point in VASP, and its Bader charges in critic2, 3 runs (144 atoms): 274 to 330 s each on 16 vCPUs (AMD EPYC).", "r²SCAN single points without a core hole and with each, in VASP, from a semilocal warm-up, 4 runs (144 atoms): 465 to 1,238 s each on 16 vCPUs (AMD EPYC).", "HSE06 single point without a core hole, in VASP, from a semilocal warm-up, 3 runs (144 atoms): 1,096 to 2,099 s each on 16 vCPUs (AMD EPYC, Intel Xeon).", "HSE06 single point with a core hole, in VASP, from a semilocal warm-up, 7 runs (144 atoms): 1,057 to 2,247 s each on 16 vCPUs (AMD EPYC, Intel Xeon).", "PBEsol single points without a core hole and with each, in VASP, from a semilocal warm-up, 4 runs (144 atoms): 176 to 604 s each on 16 vCPUs (AMD EPYC).", "PBEsol single point without a core hole, in VASP, from a semilocal warm-up (144 atoms): 222 s on 16 vCPUs (AMD EPYC)."]}